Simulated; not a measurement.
{"formula": "Si19Te8", "space_group": "R3c", "property": "effective masses", "method": {"name": "r²SCAN without spin–orbit coupling or phonons, as the bare bands' conductivity masses, averaged over each edge's carriers at 300 K", "program": "The DFT code and BoltzTraP2 26.3.1", "known_error": "In our tests against HSE06 with spin–orbit coupling, r²SCAN's mean masses were 8% off for the electrons of 12 semiconductors and 13% off for the holes of nine, which were mostly too light."}, "notes": ["A carrier's mass is the harmonic mean over directions.", "The distance to the next band is the least at one k-point, among the states within 0.1 eV of the edge.", "Spin–orbit coupling on its heavy atoms can change the masses markedly.", "Coordinates of k are in the reciprocal axes of the conventional cell."], "caution": "The crystal's structure or ground state is in some doubt; see the notes after the results.", "structure": {"cell": {"a": 14.855, "c": 18.418}, "sites": [["Si", "6a", 0, 0, 0], ["Si", "18b", 0.0089, 0.2475, 0.3937], ["Si", "18b", 0.0583, 0.4876, 0.7486], ["Si", "18b", 0.0887, 0.1819, 0.4748], ["Si", "18b", 0.1063, 0.5477, 0.366], ["Si", "18b", 0.1531, 0.4189, 0.3789], ["Si", "18b", 0.1765, 0.4875, 0.947], ["Te", "6a", 0, 0, 0.1409], ["Te", "6a", 0, 0, 0.3292], ["Te", "18b", 0.0868, 0.4113, 0.5638], ["Te", "18b", 0.2028, 0.4182, 0.7474]], "relaxed_in": "r²SCAN", "starting_structure": "a calculated one from the Alexandria database"}, "values": {"electron_mass_mₑ": 0.28, "electron_masses_by_direction_mₑ": {"in the ab plane": 0.26, "along c": 0.32}, "electron_density_of_states_mass_mₑ": 0.26, "effective_density_of_conduction_states_at_300_K_per_cm3": 3.3e+18, "conduction_bottom_at": "Γ", "distance_to_the_next_conduction_band_eV": 0.21, "hole_mass_mₑ": 1.2, "hole_masses_by_direction_mₑ": {"in the ab plane": 0.94, "along c": 2.3}, "hole_density_of_states_mass_mₑ": 3.1, "effective_density_of_valence_states_at_300_K_per_cm3": 1.4e+20, "valence_top_at": "near k = (0.17, 0, 0.17)", "distance_to_the_next_valence_band_eV": 0.0}, "ground_state": {"method": "r²SCAN", "program": "dft", "energy_above_hull_meV_per_atom": 109, "magnetic_order": "none"}, "notes_on_the_results": {"notes": ["The remaining notes are on the crystal's structure and ground state.", "Without spin–orbit coupling, a narrow gap in r²SCAN of a compound of Sb, Te, Hg or Tl can be too wide as well as too narrow."]}, "run_times": {"this_property": ["r²SCAN single point with band energies, 7 runs (54 atoms, 3×3×3 k-mesh): from 21 s (bands at 1 k-point) to 11 min (bands at 320 k-points) on 16 vCPUs (AMD EPYC), summing to 32 min.", "BoltzTraP2, band interpolation and Boltzmann transport (54 atoms, 13 bands, 561 irreducible k-points): 6 s on 4 vCPUs (AMD EPYC).", "Together these used 8.4 vCPU-hours."]}}